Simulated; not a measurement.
{"formula": "Zn8Ga", "space_group": "I4/mmm", "property": "optical response and colour of a metal", "method": {"name": "r²SCAN", "program": "dft", "known_error": "In our tests on 21 metals, its reflectance near 633 nm missed the measured one by 4 percentage points in the median, but by 19 to 28 in copper, TiN and AuAl₂, and in an earlier test by 38 in VN."}, "notes": ["The spectrum is that of independent particles, without local fields or spin–orbit coupling. The free electrons' damping isn't calculated, but taken as 0.1 eV. The transitions between bands are smeared by 0.1 eV, and their lifetimes, which would smooth peaks and dips, are left out.", "A reflectance is a flat surface's at normal incidence, and the colour is that of its mirror reflection in daylight. They and ε are means over polarisations. The film is free-standing and has that mean ε, and the sunlight is AM1.5G. The sphere is far smaller than the wavelength, and a value for a range is a mean over photon energy. The dip is the lowest clear local minimum from 390 to 750 nm, and its place is only rough.", "The lowest plasmon is taken as the first energy at which ε₁ rises through zero with an ε₂ under 2, or under 5 if that zero is sharp. The strongest peak of energy loss can lie far higher. Over 8 eV ε₁ often grazes zero, so the plasmon can be many eV wide, and another zero could have counted. Its energy hasn't been tested against measurement."], "values": {"unscreened_plasma_energy_of_free_electrons_eV": 10.76, "least_unscreened_plasma_energy_over_polarisations_eV": 10.69, "polarisation_of_plasmon_and_onset": "none, as they are those of the mean ε", "lowest_plasmon_eV": 12.45, "interband_onset_eV": null, "reflectance_percent": {"450 nm": 75, "550 nm": 90, "633 nm": 95, "650 nm": 95}, "permittivity_at_633_nm": {"ε1": -36, "ε2": 5.7}, "dip_in_reflectance": {"wavelength_nm": 450, "reflectance_percent": 75}, "interband_ε2": {"0.5 eV": 163, "0.75 eV": 45, "1 eV": 19, "1.25 eV": 9.6, "1.5 eV": 6.3, "2 eV": 4.2, "3 eV": 13, "5 eV": 1.6}, "plasmonic_quality_−ε1/ε2_at_633_nm": 6.2, "colour_CIELAB": {"L*": 95, "a*": 2, "b*": 10, "C*": 10}, "sunlight_absorbed_by_an_opaque_piece_percent": 8, "daylight_through_a_10_nm_film_percent": 23, "width_of_hyperbolic_range_eV": 0.0, "absorption_of_a_small_sphere_in_water_um2_per_um3": {"400 to 700 nm": 6.8, "700 to 1350 nm": 0.3}, "mean_interband_ε2_from_800_to_2500_nm": 34}, "structure": {"cell": {"a": 8.253, "c": 3.877}, "sites": [["Zn", "8h", 0.3309, 0.3309, 0], ["Zn", "8i", 0.3355, 0, 0], ["Ga", "2a", 0, 0, 0]], "relaxed_in": "r²SCAN", "starting_structure": "a calculated one from the Alexandria database"}, "ground_state": {"method": "r²SCAN", "program": "dft", "energy_above_hull_meV_per_atom": 44, "magnetic_order": "none"}, "notes_on_the_results": {"notes": ["The free electrons' plasma energy is 10.76 eV (10.7 across c and 10.9 along c). With the transitions between bands, the lowest plasmon lies at 12.45 eV, where the mean ε₁ rises through zero and ε₂, with the free electrons' part, is 0.70.", "Up to 8 eV, the mean ε₂ of the transitions between bands has a local peak of 14 at 2.8 eV. It is already over 1 at 0.3 eV, the lowest energy that is looked at, so no onset is given. A clear window, in which it stays under 1 just above the plasmon, is looked for only where the plasmon lies under 5 eV.", "Between 0.5 and 5 eV, a small sphere of it in water absorbs with its most prominent peak at 2.76 eV, where its cross-section for each volume is 12 μm² per μm³ and ε is −16 + 14i. By 5 eV that cross-section has risen further, to 55. The sphere's plasmon needs ε₁ near −3.5 and a small ε₂."]}, "run_times": {"this_property": ["r²SCAN single point with independent-particle optics (9 atoms, 648 k-points, 99 bands, k·p interpolation between the k-points): 81 s on 4 vCPUs (AMD EPYC)."]}}